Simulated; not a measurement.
{"formula": "AgCuCdSiTe4", "space_group": "I-4", "property": "point defect", "of": {"defect": "N on Te's site"}, "method": {"name": "HSE06 supercell at one k-point, with the atoms held where r²SCAN+rVV10 left them after a search in PBEsol, and corrected for its size", "program": "VASP 6.6.1, with our DFT code for the band gap and the permittivities, and pydefect 0.10.1 for the correction", "known_error": "Only two deep acceptors' levels were checked, which were 0.06 and 0.13 eV deeper than measured."}, "notes": ["Charges from +1 to −1 were calculated, in a supercell of 48 atoms whose images lie 11.5 Å apart. There, at one mean-value k-point, away from Γ, VASP relaxed seven defect structures with PBEsol, and then, with r²SCAN+rVV10, the best at each charge that the defect held. A relaxation stops, often at its first step in the second functional, once it is predicted to gain under 4 meV more in the first or 8 meV in the second, and that gain is counted. One that runs out of steps may have up to 50 meV left. The size correction (after Kumagai and Oba) uses a static permittivity of 11.9 to 12.7 by axis.", "Only the nearest neighbours are listed, so longer bonds may be left out.", "A shallow level's depth isn't the hybrid's own, since the model takes its mass and permittivity from the study in r²SCAN.", "The remaining notes are on the crystal's structure and ground state.", "r²SCAN+rVV10 puts Cu's and Ag's filled d levels too high, so such a compound's gap is typically 0.6 to 1.1 eV too narrow, and can close.", "With spin–orbit coupling a gap in r²SCAN+rVV10 is usually too narrow, so it needn't be nearer the real one than the gap without."], "caution": "Some of these results are doubtful; see the notes after them.", "structure": {"cell": {"a": 6.231, "c": 12.021}, "sites": [["Ag", "2a", 0, 0, 0], ["Cu", "2b", 0, 0, 0.5], ["Cd", "2c", 0, 0.5, 0.25], ["Si", "2d", 0, 0.5, 0.75], ["Te", "8g", 0.2151, 0.2581, 0.6214]], "relaxed_in": "r²SCAN+rVV10", "starting_structure": "a calculated one from the Open Quantum Materials Database"}, "values": {"host_band_gap_eV": 1.16, "stable_charges": [0, -1], "transition_levels": [{"charges": "0/-1", "above_valence_band_eV": 0.04, "below_conduction_band_eV": 1.13, "kind": "shallow acceptor"}]}, "ground_state": {"method": "r²SCAN+rVV10", "program": "our DFT code", "energy_above_hull_meV_per_atom": 12, "magnetic_order": "none"}, "notes_on_the_results": {"notes": ["VASP then ran HSE06 on two of the defect's structures and on the perfect cell, with the atoms held. Those are the states that were stable in r²SCAN or might become so, and the hybrid hasn't tested any other charge. The valence-band top is the perfect cell's highest level, moved by r²SCAN's step from its k-point to the true top, and the gap of 1.2 eV is HSE06's by our DFT code. These values leave out spin–orbit coupling, which narrows the ground state's gap by 0.18 eV.", "As the Fermi level rises through the gap, the defect's charge goes from 0 to −1. (0/−1) is shallow: no deeper state of its hole was found, and a hydrogen-like model with a calculated band mass of 0.41 free-electron masses binds it by roughly 0.037 eV. No positive state was found to be stable in the gap.", "Counting from the valence-band top, the study from r²SCAN+rVV10's energies, in the same gap, has (0/−1) shallow, about 0.037 eV from the valence-band top by a hydrogen-like model.", "At a charge of −1, it has 1 Si at 1.69 Å, 1 Cu at 1.95 Å, 1 Ag at 2.26 Å and 1 Cd at 2.27 Å, where Te had 1 Si at 2.54 Å, 1 Cu at 2.55 Å, 1 Ag at 2.75 Å and 1 Cd at 2.85 Å, and lies 0.4 Å off the site, and one Cu atom has moved 0.8 Å towards the defect's site.", "In HSE06 some of the charge is in a band at a charge of 0, so that state is left out.", "These further numbers aren't settled. A state at a charge of 0 isn't counted, since some of the charge is in a band. If it is counted, then by HSE06's own states, at 0 and −1, (0/−1) lies 0.03 eV above the valence-band top. The energy of so spread a hole depends on the cell. At its one k-point, the perfect crystal's highest filled level lies 0.12 eV below the valence-band top, and the hole gains up to 0.09 eV by exchange with itself."]}, "run_times": {"this_property": ["Our DFT code, r²SCAN single point, 2 runs (8 atoms): 13 s (36 k-points) and 16 s (200 k-points) on 4 vCPUs.", "Our DFT code, r²SCAN single point with band energies, 3 runs (8 atoms): from 21 s (5×5×5 k-mesh, bands at 3 k-points) to 62 s (5×5×5 k-mesh, bands at 87 k-points) on 4 vCPUs (Intel Xeon), summing to 1.8 min.", "Our DFT code, HSE06 single point with band energies (8 atoms, 75 k-points, bands at 1 k-point): 65 s on 16 vCPUs (AMD EPYC).", "Our DFT code, HSE06 single point (8 atoms, 75 k-points): 52 s on 16 vCPUs (AMD EPYC).", "Our DFT code, r²SCAN DFPT Γ-point phonons, permittivity and Born charges with their ground state (8 atoms, 200 k-points, further k-points of its own for the field's response): 1.9 min on 16 vCPUs (AMD EPYC).", "pydefect, finite-size charge corrections, 7 runs: 2 to 3 s each on 4 vCPUs, summing to 16 s.", "Its runs, timed or not, include those on the perfect crystal, and the semilocal search for the defect's structures."]}}